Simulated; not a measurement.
{"fragment": "SiBr4", "formula": "SiBr4", "face": "C54-TiSi₂(111)", "about": "Part of a network of reactions for the thermal atomic layer deposition of TiSi2 on itself. The slab was cut from the crystal at rev-vdW-DF2's lattice (a = 4.805, b = 8.267, c = 8.541 Å), and is 6.9 Å thick, with its lowest 42% of atoms held and Si outermost. In rev-vdW-DF2 it had the lowest surface energy of 26 endings of 9 low-index faces that aren't polar, each in its smallest cell, at chemical potentials midway between those of the film's equilibria with its two neighbouring solids. In rev-vdW-DF2's tests of this slab with Cl, CO and an adatom, a finer k-mesh than the energies' moved an energy of adsorption by up to 0.01 eV (1.1%), a wider cell (where the site was the same) by 0.006 eV (0.5%), and more held layers by 0.04 eV (3.5%), where the percentages are of those energies' mean size. The film is taken to be this form of the crystal, though it may grow in another, or be amorphous.", "method": "Plane-wave PAW DFT. rev-vdW-DF2 made the structures and vibrations, from starts that learned potentials proposed, and r²SCAN+rVV10, optB88-vdW and RPBE are single points on those structures. optB88-vdW is close kin to rev-vdW-DF2, so their agreement shows little, and RPBE has no dispersion, so it binds large fragments too weakly. A star marks what is adsorbed. Each fragment is alone in its cell on a clean face, where a film that grows is crowded and rough. Energies are electronic, with no zero-point energy unless they say so. The slab is Ti24Si48, with its lowest 30 atoms held, in a cell of 1.36 nm² by 25 Å, with a dipole correction. Its k-mesh is 2×2 shifted for structures and 3×3 for energies, which are extrapolated from a Gaussian smearing of 0.2 eV. Each energy had a search for lower electronic states. rev-vdW-DF2's also tested for a magnet, and the other methods have spin only where it found one. Free molecules and solids were relaxed in rev-vdW-DF2 too, in cells and meshes of their own, and each method has one cutoff for them and the slab. Atoms count as bonded within 1.22 times the sum of their covalent radii plus 0.1 Å, and hollows of different stacking aren't told apart. Wavenumbers are with the slab held still, so by the reduced mass the stretch of a bond to one of its atoms is too low, by up to about half where that atom is much the lighter.", "search": "The learned potential PET-MAD relaxed 112 starts, which were made by bringing the free molecule down onto the face, so a form that lies behind a barrier isn't among them. It then tried 96 changes to the lowest. Another learned potential relaxed 144 more starts. DFT relaxed 5 of the proposed structures.", "known_errors": ["Against 9 binding energies of H, O and small molecules on Ru, Rh and Ir, derived from measurements, the mean absolute error was 0.33 eV (29% of the mean size) in rev-vdW-DF2, 0.49 (43%) in r²SCAN+rVV10, 0.33 (29%) in optB88-vdW and 0.29 (25%) in RPBE. In rev-vdW-DF2, all of them were too strong. RPBE's error is mostly that of NH₃ and two alkanes, which it binds too weakly or not at all. In rev-vdW-DF2, 7 differences between them of over 0.2 eV (0.61 on average) were 25% off, and 100% had the right sign. So rev-vdW-DF2 missed our pass mark (0.2 eV and 25%, with differences under 50% off and 85% right in sign). Trends between faces are barely tested. No measured case had a halogen, a precursor or a large ligand, or was on Mo or a compound.", "A random 75 early fragments were searched again, about three times as hard and from another seed. In rev-vdW-DF2 that found a state over 0.1 eV lower (3% of a mean formation energy) in 6 of them, by at most 0.8 eV. The larger ones among them had had about 50 to 65 starts on PET-MAD, where later ones have 112."], "adsorption_energy_eV": {"reaction": "SiBr4(g) → SiBr4*", "rev-vdW-DF2": -0.48, "r²SCAN+rVV10": -0.48, "optB88-vdW": -0.6, "RPBE": 0.26, "range": "0.86 eV, 189% of their mean size (0.12 eV without RPBE)", "signs": "differ, but only by RPBE's"}, "formation_energy_eV": {"reaction": "4 HBr(g) + SiH4(g) → SiBr4* + 4 H2(g)", "rev-vdW-DF2": -3.47, "r²SCAN+rVV10": -3.62, "optB88-vdW": -3.69, "RPBE": -2.38, "range": "1.31 eV, 40% of their mean size (0.22 eV without RPBE)", "signs": "agree"}, "desorption": {"about": "Whole, by detailed balance with an ideal gas, assuming that every collision sticks with no barrier, on 15 sites a nm². It may react sooner. The adsorbate's atoms vibrate harmonically on a rigid slab, with imaginary modes and those under 50 cm⁻¹ raised to that, which understates the entropy of what is loosely bound.", "°C": [200, 300, 400], "rev-vdW-DF2_zero_point_change_on_adsorbing_eV": 0.02, "free_energy_of_adsorption_at_10_Pa_eV": {"rev-vdW-DF2": [0.8, 1.05, 1.3], "r²SCAN+rVV10": [0.79, 1.04, 1.29], "optB88-vdW": [0.68, 0.93, 1.18]}, "log10_rate_constant_per_s": {"rev-vdW-DF2": [12.2, 12.8, 13.3], "r²SCAN+rVV10": [12.1, 12.8, 13.2], "optB88-vdW": [10.9, 11.8, 12.4], "range": [1.3, 1.0, 0.9]}, "unbound_at_this_structure_or_too_weakly_bound_for_a_rate_in": ["RPBE"]}, "in_rev-vdW-DF2": {"bonded": "no bond to the slab", "bonds_to_the_slab_Å": "none, and the nearest contact is 3.85 Å", "own_bonds_Å": {"Br1–Si2": 2.21, "Si2–Br3": 2.21, "Si2–Br4": 2.21, "Si2–Br5": 2.22}, "bader_charge_e": -0.04, "bader_charges_e": {"Br1": -0.63, "Si2": 2.48, "Br3": -0.64, "Br4": -0.62, "Br5": -0.63}, "work_function_eV": {"clean": 4.68, "with_it": 4.59}, "largest_move_of_a_slab_atom_Å": 0.01, "wavenumbers_cm-1": "8 10 15 20 23 26 82 83 125 126 126 229 455 457 471", "structure_Å": "Br1 0.00 0.00 3.18; Si2 1.81 -1.13 3.78; Br3 1.73 -3.16 2.91; Br4 1.89 -1.27 5.98; Br5 3.61 -0.08 3.03"}, "run_times": ["a search for a fragment's poses with the learned potential PET-MAD (77 atoms): 412 s on 16 vCPUs (AMD EPYC).", "relaxations with a learned potential, and not DFT (77 atoms): 13 s on one shared H100.", "rev-vdW-DF2 relaxation of a slab, 6 runs (72 to 77 atoms): 25 to 169 s each on 16 vCPUs (AMD EPYC).", "rev-vdW-DF2 single point on a slab, with a search for lower electronic states, 3 runs (72 to 77 atoms): 14 to 294 s each on 16 vCPUs (AMD EPYC).", "r²SCAN+rVV10 single point on a slab, with a search for lower electronic states, 2 runs (72 to 77 atoms): 85 to 127 s each on 16 vCPUs (AMD EPYC).", "optB88-vdW single point on a slab, with a search for lower electronic states, 2 runs (72 to 77 atoms): 27 to 37 s each on 16 vCPUs (AMD EPYC).", "RPBE single point on a slab, with a search for lower electronic states, 2 runs (72 to 77 atoms): 19 to 37 s each on 16 vCPUs (AMD EPYC).", "rev-vdW-DF2 force constants of an adsorbate by finite differences in the DFT code (77 atoms): 285 s on 16 vCPUs (AMD EPYC)."]}